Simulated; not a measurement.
{"property": "local vibrational modes of a defect", "host": "germanium", "formula": "Ge", "defect": "Al on a site of Ge", "symbol": "Al_Ge", "charge": "-1", "space_group_of_the_host": "Fd-3m", "series": ["Local modes of an atom on a site of Ge in germanium", "Local modes of Al_Ge in germanium, by charge", "Local modes of Al_Ge(-1) across hosts"], "method": "Every value is calculated by DFT, and not measured, in the plane-wave PAW program VASP 6.6.1, and is in the meta-GGA r²SCAN unless it's under another method's name. The cell has 64 sites, on the measured lattice (at 298 K, doi:10.1107/S0021889875010965), with a shifted 2×2×2 k-mesh, a cutoff of 500 eV and the PAW files Al and Ge_d. Its charge has a uniform background, and its forces no correction for that. Each run began with a rough one in PBEsol, from neutral atoms, whose mismatch in charge can set off a BRMIX warning there. The form and spin that it starts from were the lowest at this charge in HSE06, in a search of many sites, shapes and spins in our DFT code, on an earlier build, in which this charge is stable for some Fermi levels. That leaves out states whose carrier spreads into the host's bands. Such a search misses a lower form in about 4% of cases. r²SCAN relaxed that start, and moved the light atom (Al#1) by ±0.02 Å along three axes. The other force constants began as the perfect supercell's in r²SCAN, with guessed springs for new bonds. Those that a local mode needs were then calculated, by further moves along it, until at least 95% of it lay along calculated moves. That analysis is by our own code. To compare methods, r²SCAN, the screened hybrid HSE06 and the GGAs PBEsol and RPBE were each set to relax the defect in a cell of 64 sites with one k-point, and to move it there along the highest of those modes, up to three (only the highest of a degenerate set), allowing for a small change in their shape. All keep that one lattice. Each method's own would change its values. There is no dispersion term, spin–orbit coupling, temperature or zero-point expansion of the lattice.", "lab_check": "For modes of heavier atoms, r²SCAN passed a check against 45 measured lines in semiconductors, with none in an oxide. It found no mode for one. Its harmonic values of the rest were 2.0% off on average and 9% at worst, and its changes between defects in one host were 8% off, with the right sign in 269 of the 270 that were over 3%. HSE06 was about 2% off, and PBEsol and RPBE 3 to 4% too low. Over both H and heavier atoms, 45 isotope shifts were 4.6% off. Most of the measured lines were read in abstracts, reviews and tables, and no mode in a gap of the host's bands was among them.", "known_error": "No larger cell was tried in this host. In silicon, a cell of this size with this k-mesh mostly gave wavenumbers up to 3% lower than one of 216 sites, and another structure for H beside Pt or Ag. Harder PAW files at 950 eV changed 115 defects' modes by 0.5% on average and 7% at most. Moving every atom changed three defects' by at most 0.2%. A mode near a band's edge can count as local in one cell and not in another, and one can be missed if it's weakly localised, above all in a gap, or if it lies mostly on a displaced neighbour. Under 1,000 cm⁻¹ HSE06's values, which come from its forces, are now and then rough. ", "definitions": "A local mode here lies outside the perfect crystal's phonon bands (over 1% above their top, or in a gap and 2.5% clear of them), and has at least 30% of its kinetic energy on the light atoms and their neighbours. The defect's other atoms may have modes of their own, which are given apart, and only where they were calculated and lie over 2% above the bands. The point group is that of the atoms within about 3 Å of the defect, to 0.05 Å. Modes that it makes degenerate are given as one, at their mean, since the cell's shape and its k-points can split them, and can lower the point group too. Wavenumbers are harmonic unless they're called anharmonic, and are for each element's commonest isotope. Whether a mode shows in infrared absorption or Raman scattering isn't calculated. A light atom's force constants and own wavenumbers are with every other atom held, along its three principal axes, and aren't lines of a spectrum. Its quartiles are those of the wavenumbers among which its kinetic energy along that axis is shared once all atoms move. Inside the host's bands these are rough, since they rest mostly on the perfect crystal's force constants, and are no sharp lines. A small v is a vacancy.", "structure_in_r²SCAN": {"shape": "One Al lies on a 4-fold site of Ge, with 4 Ge at 2.44 Å.", "point_group": "Td", "atoms_Å": {"Al#1": "0.000 0.000 0.000", "Ge#2": "1.406 1.406 1.411", "Ge#3": "-1.411 1.406 -1.407", "Ge#4": "1.406 -1.411 -1.407", "Ge#5": "-1.409 -1.409 1.408"}, "largest_force_left_eV/Å": 0.007}, "electrons_in_r²SCAN": {"net_spin_μB": 0, "least_gap_within_one_spin_at_the_k_point_eV": 0.91, "energies_of_other_net_spins_above_it_unrelaxed_with_64_sites_and_one_k_point_eV": {"2 μB": 0.82}}, "top_of_the_host's_phonon_bands_in_r²SCAN": "297 cm⁻¹, from the force constants of a perfect cell of 216 sites.", "local_modes": [{"r²SCAN_wavenumber_cm⁻¹": 378, "degeneracy": 3, "split_in_this_cell_into_cm⁻¹": [378, 378, 377], "lies": "27% above the host's phonon bands", "shares_of_its_kinetic_energy": {"Al#1": 0.76, "Ge#2": 0.06, "Ge#3": 0.06, "Ge#4": 0.06, "Ge#5": 0.06}, "by_method_with_64_sites_and_one_k_point_cm⁻¹": {"r²SCAN": 384, "HSE06": 386, "PBEsol": 375, "RPBE": 387}, "methods'_range_as_%_of_their_mean": 3.2}], "light_atoms_in_r²SCAN": [{"atom": "Al#1", "neighbours_Å": {"Ge#2": 2.438, "Ge#4": 2.438, "Ge#3": 2.438, "Ge#5": 2.44}, "principal_axes": [{"axis": "-0.47 -0.47 -0.75", "force_constant_eV/Å²": 11.3, "own_wavenumber_cm⁻¹": 338, "quartiles_cm⁻¹": [380, 380, 380]}, {"axis": "0.74 -0.67 -0.04", "force_constant_eV/Å²": 11.3, "own_wavenumber_cm⁻¹": 337, "quartiles_cm⁻¹": [380, 380, 380]}, {"axis": "-0.48 -0.58 0.66", "force_constant_eV/Å²": 11.2, "own_wavenumber_cm⁻¹": 336, "quartiles_cm⁻¹": [380, 380, 380]}]}], "bonds_by_method_with_64_sites_and_one_k_point_Å": {"mean from Al#1 to Ge#2, Ge#4, Ge#3 and Ge#5": {"r²SCAN": 2.439, "HSE06": 2.441, "PBEsol": 2.44, "RPBE": 2.431}}, "host_crystal": {"primitive_cell_Å": ["0.0000 2.8289 -2.8289", "-2.8285 -2.8288 0.0000", "0.0000 2.8289 2.8289"], "supercell_matrices": {"64 sites": [[2, 4, 2], [2, 0, 2], [2, 0, -2]]}}, "run_times": ["r²SCAN relaxation, force constants and local modes, in VASP, in the small cell, on a 2×2×2 k-mesh (64 atoms): 4,346 s on 32 vCPUs (AMD EPYC).", "r²SCAN relaxation and displacements, in VASP, in the small cell (64 atoms): 674 s on 16 vCPUs (AMD EPYC).", "HSE06 relaxation and displacements, in VASP, in the small cell (64 atoms): 1,729 s on 32 vCPUs (Intel Xeon).", "PBEsol relaxation and displacements, in VASP, in the small cell (64 atoms): 262 s on 16 vCPUs (AMD EPYC).", "RPBE relaxation and displacements, in VASP, in the small cell (64 atoms): 272 s on 16 vCPUs (AMD EPYC).", "r²SCAN single point at another spin, in VASP, in the small cell (64 atoms): 229 s on 32 vCPUs (AMD EPYC)."]}